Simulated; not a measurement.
{"formula": "FeAsO", "space_group": "P2_1/c", "property": "Bader charges", "method": {"name": "r²SCAN, with Bader's analysis of the density", "program": "our DFT code", "known_error": "In our tests on over 100 crystals, our DFT code's and VASP's mean charges of an element differed by 0.01 e in the median, and by about 0.3 e at most, in perchlorates, where our DFT code's match a calculation with all the electrons."}, "notes": ["A Bader charge is not an oxidation state: in a salt it's usually smaller, and in an alloy it also counts how the atoms share the space.", "Our own script averages the atoms' charges, and gives any maximum of the density on a bond between two like atoms of a non-metal or metalloid to those atoms.", "Electrons between the atoms, as in an electride, count as an atom's unless the density has a maximum there.", "The remaining notes are on the crystal's structure and ground state.", "Without a U, r²SCAN can turn an insulating oxide or halide with moments into a metal.", "r²SCAN can give a metal moments that are too large, or that the real one lacks, and can choose the wrong order."], "structure": {"cell": {"a": 5.509, "b": 5.331, "c": 5.503, "beta": 101.26}, "sites": [["Fe", "4e", 0.2069, 0.018, 0.2244], ["As", "4e", 0.342, 0.596, 0.1701], ["O", "4e", 0.1464, 0.1106, 0.8376]], "relaxed_in": "r²SCAN", "starting_structure": "a calculated one from the Alexandria database"}, "values": {"mean_charges_e": {"Fe": 1.04, "As": 0.18, "O": -1.21}, "mean_basin_volumes_Å3": {"Fe": 10.3, "As": 17.9, "O": 11.4}}, "ground_state": {"method": "r²SCAN", "program": "our DFT code", "energy_above_hull_meV_per_atom": 405, "magnetic_order": "antiferromagnetic"}, "run_times": {"this_property": ["Our DFT code, r²SCAN single point with Bader charges (24 atoms, 320 k-points, spin-polarised): 3.7 min on 16 vCPUs (AMD EPYC)."]}}